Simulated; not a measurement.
{"formula": "SrNiSi", "space_group": "P2_1/c", "property": "optical response and colour of a metal", "method": {"name": "r²SCAN", "program": "dft", "known_error": "In our tests on 21 metals, its reflectance near 633 nm missed the measured one by 4 percentage points in the median, but by 19 to 28 in copper, TiN and AuAl₂, and in an earlier test by 38 in VN."}, "notes": ["The spectrum is that of independent particles, without local fields or spin–orbit coupling. The free electrons' damping isn't calculated, but taken as 0.1 eV. The transitions between bands are smeared by 0.1 eV, and their lifetimes, which would smooth peaks and dips, are left out.", "A reflectance is a flat surface's at normal incidence, and the colour is that of its mirror reflection in daylight. They and ε are means over polarisations. The film is free-standing and has that mean ε, and the sunlight is AM1.5G. The sphere is far smaller than the wavelength, and a value for a range is a mean over photon energy.", "The lowest plasmon is taken as the first energy at which ε₁ rises through zero with an ε₂ under 2, or under 5 if that zero is sharp. The strongest peak of energy loss can lie far higher. Over 8 eV ε₁ often grazes zero, so the plasmon can be many eV wide, and another zero could have counted. Its energy hasn't been tested against measurement."], "structure": {"cell": {"a": 6.28, "b": 6.361, "c": 7.441, "beta": 120.48}, "sites": [["Sr", "4e", 0.1873, 0.1336, 0.3843], ["Ni", "4e", 0.3933, 0.6007, 0.3297], ["Si", "4e", 0.3231, 0.6543, 0.5941]], "relaxed_in": "r²SCAN", "starting_structure": "a calculated one from the Alexandria database"}, "values": {"unscreened_plasma_energy_of_free_electrons_eV": 2.4, "least_unscreened_plasma_energy_over_polarisations_eV": 1.75, "polarisation_of_plasmon_and_onset": "in the direction in which the crystal conducts best", "lowest_plasmon_eV": 12.92, "interband_onset_eV": null, "reflectance_percent": {"450 nm": 43, "550 nm": 48, "633 nm": 47, "650 nm": 48}, "permittivity_at_633_nm": {"ε1": 0.49, "ε2": 12}, "interband_ε2": {"0.5 eV": 40, "0.75 eV": 33, "1 eV": 30, "1.25 eV": 21, "1.5 eV": 18, "2 eV": 12, "3 eV": 7.7, "5 eV": 6.0}, "colour_CIELAB": {"L*": 74, "a*": -2, "b*": 4, "C*": 4}, "sunlight_absorbed_by_an_opaque_piece_percent": 49, "daylight_through_a_10_nm_film_percent": 35, "width_of_hyperbolic_range_eV": 0.0, "absorption_of_a_small_sphere_in_water_um2_per_um3": {"400 to 700 nm": 24, "700 to 1350 nm": 6.9}, "mean_interband_ε2_from_800_to_2500_nm": 28}, "ground_state": {"method": "r²SCAN", "program": "dft", "energy_above_hull_meV_per_atom": 0, "magnetic_order": "none"}, "notes_on_the_results": {"notes": ["The free electrons' plasma energy is 2.40 eV (2.9 at 13° from c, 2.4 along b and 1.8 at 43° from a). The plasmon is given for light polarised in the direction in which the crystal conducts best. That polarisation's ε₁ first rises through zero at 0.68 eV, but with an ε₂ of 44 that is too damped to count as a plasmon. The lowest zero that is sharp, or has little loss, is the plasmon at 12.92 eV.", "For light polarised in the direction in which the crystal conducts best, the ε₂ of the transitions between bands is already over 1 at 0.3 eV, the lowest energy that is looked at, so no onset is given. A clear window, in which it stays under 1 just above the plasmon, is looked for only where the plasmon lies under 5 eV.", "At 633 nm, by axis, ε is −5.4 + 12i at 14° from c, 0.04 + 13i along b and 6.8 + 13i at 45° from a. Depending on the polarisation, the reflectance runs from 41 to 55%, a contrast of 13 points by the unrounded values.", "The absorption of a small sphere of it in water has no strong, clear peak between 0.5 and 5 eV, but rises to 64 μm² per μm³ by 5 eV. The sphere's plasmon needs ε₁ near −3.5 and a small ε₂.", "From 0.85 eV to 3.88 eV, ε₁ is negative for one polarisation and positive for another, and that is the widest of several such stretches. But to count as hyperbolic it has to be larger in size than ε₂ in both, and no such range is 0.05 eV wide. Within that stretch it comes nearest at 1.84 eV, where ε is −7.5 + 12i at 16° from c and 6.9 + 12i at 47° from a."]}, "run_times": {"this_property": ["r²SCAN single point with independent-particle optics (12 atoms, 252 k-points, 178 bands, k·p interpolation between the k-points): 60 s on 16 vCPUs (AMD EPYC)."]}}